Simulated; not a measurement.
{"formula": "Ca3Bi2Te6", "space_group": "R-3m", "property": "band gap", "method": {"name": "HSE06, without phonons or spin–orbit coupling, but for the values that name the coupling", "program": "dft", "known_error": "In our tests on 56 compounds of Tl, Pb or Bi, HSE06 without spin–orbit coupling missed the measured gap by 0.5 eV on average, and was usually too wide."}, "notes": ["The change that spin–orbit coupling makes to the gap is from HSE06 made self-consistent with it.", "The gap with the coupling is the one to compare with measurement.", "In our tests on 16 gaps under 4 eV, HSE06 with the coupling was 0.2 eV narrower than measured on average, and it can be 1 eV narrower in an ionic crystal.", "The remaining notes are on the crystal's structure and ground state.", "The ground state's two gaps alone don't show whether spin–orbit coupling has inverted the bands."], "caution": "Some of these results are doubtful; see the notes after them.", "structure": {"cell": {"a": 4.447, "c": 64.542}, "sites": [["Ca", "3a", 0, 0, 0], ["Ca", "6c", 0, 0, 0.2762], ["Bi", "6c", 0, 0, 0.4509], ["Te", "6c", 0, 0, 0.0858], ["Te", "6c", 0, 0, 0.1899], ["Te", "6c", 0, 0, 0.3619]], "relaxed_in": "r²SCAN+rVV10", "starting_structure": "a calculated one, made by putting other elements into a structure from the Materials Project or the Crystallography Open Database and relaxing it with the learned potential PET-OMat"}, "values": {"band_gap_eV": 1.35, "gap_type": "direct", "valence_top_at": "Γ", "conduction_bottom_at": "Γ", "least_direct_gap_eV": 1.35, "band_gap_with_spin_orbit_eV": 0.24, "least_direct_gap_with_spin_orbit_eV": 0.24}, "ground_state": {"method": "r²SCAN+rVV10", "program": "dft", "energy_above_hull_meV_per_atom": 15, "band_gap_eV": 1.14, "band_gap_with_spin_orbit_eV": 0.15, "magnetic_order": "none"}, "notes_on_the_results": {"notes": ["In so narrow a gap the coupling may have inverted the bands, which this calculation doesn't check."]}, "run_times": {"this_property": ["HSE06 single point with band energies, 2 runs (11 atoms, bands at 2 k-points): 65 s (25 k-points) and 90 s (49 k-points) on 16 vCPUs (Intel Xeon).", "HSE06+SOC single point (11 atoms, 25 k-points): 5.9 min on 16 vCPUs (AMD EPYC).", "HSE06+SOC single point with band energies (11 atoms, 25 k-points, bands at 3 k-points): 5.3 min on 32 vCPUs (Intel Xeon).", "Together these used 5.1 vCPU-hours."]}}